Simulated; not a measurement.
{"step": "C–H + H′₂ → C–H′ + HH′", "site": "a dangling bond on C, backed by three Si", "place": "0.9 Å into the 4H-SiC from interface 2, the C face, (000-1), of 4H-SiC under nitrided SiO₂", "stack": "nitrided SiO₂ on the polar faces of 4H-SiC", "series": ["the step X–H + H′₂ → X–H′ + HH′ (X is the site's own atom), at the dangling bonds in a stack of nitrided SiO₂ on the polar faces of 4H-SiC"], "model": "The clean cell has 283 atoms and is 11.1 × 11.1 Å in the plane. It repeats 15 Å of 4H-SiC and 12 Å of amorphous SiO₂, with no vacuum. In the plane the 4H-SiC has r²SCAN's lattice constant (a = 3.078 Å). The film is one small, fully bonded network of about 2.3 g/cm³, which stands in for the glass. It has five N atoms near interface 1, but its band edges and permittivity are taken as the pure oxide's. Interface 1 has six Si–O and five Si–N bonds to the film, with one C adatom on three Si. Interface 2 has three C–Si and three C–O bonds to the film, with eight threefold N atoms in place of C. The cell is one of 48 networks that were annealed by switching bonds under a model of springs, with three H atoms on chosen sorts of site. The learned potential PET-MAD relaxed the lowest, and r²SCAN chose among eight for a low energy, a clean gap, a small field in the channel and a usual density. The cell was aged until 47 anneals and pushes with PET-MAD proposed nothing that r²SCAN put 0.01 eV lower. r²SCAN then relaxed its atoms and its period. A real interface has many local structures, and this is only one.", "method": "Plane-wave PAW DFT in our DFT code, with waves that fade out about a cutoff of 510 eV and end at 561, the one k-point (¼, ¼, ¼) and 0.01 eV of Gaussian smearing. A model of springs sketched routes for this step, with its possible partners and the sides from which they meet. PET-MAD and another learned potential followed those, and proposed 2 routes. The meta-GGA r²SCAN took a single point at each one's top, and relaxed the ends of each, with all atoms free in a fixed lattice. It ran a climbing-image nudged elastic band of five inner images on 2 of them, and the one with about the lowest top is given, with a preference for the named bonds and for low ends. The screened hybrid HSE06 then relaxed that route's ends and band again. The values in the double range-separated hybrid HISS are single points on HSE06's structures. The values in r²SCAN+rVV10 and the GGA RPBE are single points on r²SCAN's structures. The periodic images of each stage's fitted dipole are removed by this study's own model of layered dielectrics. Every functional's start, top and end were solved with a search for lower electronic states. This is one step at one site of one model, and another mechanism can be lower. The energies have no vibrations, tunnelling or temperature.", "known_errors": "Against 10 measured activation energies of H₂'s reaction with dangling bonds and of the H's loss, with zero-point terms, HSE06 was 0.35 eV off on average (16% of their size). That missed our marks, but beat predicting no change between like cases. The others' mean misses were: HISS 0.36 eV (17%), r²SCAN 0.39 eV (18%). At the Si and Ge of a channel, its barriers counted from H₂ in the gas were on average 0.33 eV too low (21%), and its energies to free an H atom 0.48 eV too high (18%). Some of the measured barriers count from H₂ dissolved in the oxide, which could move that first error by 0.1 eV (6%) either way. Those are all in Si, SiGe, SiC or SiO₂, and no other material's, passivant's or step's energy was checked. In 162 cases drawn at random, a wider search from another seed found a top over 0.1 eV lower in r²SCAN for 11, by up to 1.05 eV (65% of its barrier). In 124 cases, VASP's r²SCAN barrier on the same structures differed by 0.01 eV on average (0.9%).", "conventions": "The reaction energy is the end's less the start's. Each is this route's own local minimum, with the reactants or the products side by side, and their lowest form can lie well under it. Atoms keep their numbers in the clean stack, but for added ones and the site's own H, which follow those, and z runs across the layers. Each near atom is given in one periodic image, so a bond may cross the cell's edge. An IAO charge is an atom's charge in our DFT code's intrinsic atomic orbitals.", "bonds_in_HSE06": {"broken": ["C3–H284", "H285–H286"], "formed": ["C3–H285", "H284–H286"]}, "barrier_eV": {"HSE06": 2.54, "HISS": 2.75, "r²SCAN": 2.48, "r²SCAN+rVV10": 2.44, "RPBE": 2.33}, "reverse_barrier_eV": {"HSE06": 2.54, "HISS": 2.75, "r²SCAN": 2.48, "r²SCAN+rVV10": 2.45, "RPBE": 2.33}, "reaction_energy_eV": {"HSE06": 0.0, "HISS": 0.0, "r²SCAN": 0.0, "r²SCAN+rVV10": 0.0, "RPBE": 0.0}, "eV over the neutral passivated site alone and H₂ in the gas": {"start": {"HSE06": 1.05, "HISS": 0.94, "r²SCAN": 1.02, "r²SCAN+rVV10": 0.92, "RPBE": 1.52}, "top": {"HSE06": 3.59, "HISS": 3.69, "r²SCAN": 3.5, "r²SCAN+rVV10": 3.37, "RPBE": 3.85}, "end": {"HSE06": 1.05, "HISS": 0.94, "r²SCAN": 1.02, "r²SCAN+rVV10": 0.92, "RPBE": 1.52}}, "agreement_of_the_functionals": {"spread_of_the_barrier": "0.42 eV, or 17% of HSE06's barrier", "all_give_the_reaction_energy_one_sign": true}, "paths": {"HSE06": {"distance_along_it_angstrom": [0.0, 1.04, 2.27, 3.52, 4.92, 6.12, 7.35], "uncorrected_energy_eV": [0.0, 0.07, 0.31, 2.54, 2.15, 2.19, 0.0], "lengths_angstrom": {"C3–H284": [1.08, 1.08, 1.08, 1.73, 2.73, 2.56, 2.57], "C3–H285": [2.66, 2.53, 2.35, 2.04, 1.95, 1.55, 1.08], "H284–H286": [1.7, 1.68, 1.93, 2.11, 2.25, 1.18, 0.74], "H285–H286": [0.74, 0.73, 0.73, 0.74, 0.75, 0.91, 1.66]}}, "r²SCAN": {"distance_along_it_angstrom": [0.0, 1.02, 2.25, 3.42, 4.81, 6.1, 7.28], "uncorrected_energy_eV": [0.0, 0.06, 0.34, 2.48, 2.07, 1.95, 0.0], "lengths_angstrom": {"C3–H284": [1.08, 1.08, 1.08, 1.75, 2.75, 2.53, 2.56], "C3–H285": [2.65, 2.51, 2.29, 2.04, 1.94, 1.43, 1.08], "H284–H286": [1.7, 1.68, 1.92, 2.1, 2.3, 1.07, 0.74], "H285–H286": [0.74, 0.73, 0.73, 0.74, 0.75, 1.0, 1.65]}}}, "hydrogen's_vibrations_in_r²SCAN": {"moving_atoms_with_all_others_held": ["H284", "H285", "H286"], "harmonic_modes_per_cm": {"start": [410, 512, 592, 784, 884, 933, 1030, 3128, 4427], "top": ["788i", 422, 569, 627, 790, 876, 1040, 1654, 4373], "end": [412, 512, 589, 782, 883, 933, 1029, 3128, 4429]}, "zero_point_energy_to_add_eV": {"barrier": {"H": -0.146, "D": -0.103}, "reverse_barrier": {"H": -0.145, "D": -0.103}, "reaction_energy": {"H": 0.0, "D": 0.0}}}, "rates": {"about": "Estimates as (kT/h) exp(−barrier/kT), with any zero-point term above, and with no entropy or tunnelling. They are for atoms that already lie as at that end, so the supply of a reactant isn't in them. A barrier under 0.15 eV has none, nor has a path with no top between its ends, or an end that is held or that lies over a dip. The isotope ratio is from the harmonic partition functions of the modes above. An error of 0.1 eV is a factor of 18 at 125 °C, and of 6 at 400 °C.", "forward at 125 °C": {"log10_per_second": {"HSE06": -17.4, "HISS": -20.0, "r²SCAN": -16.6, "r²SCAN+rVV10": -16.1, "RPBE": -14.7}, "spread_in_decades": 5.3, "rate_over_that_with_D_for_every_moving_H": 3.7}, "forward at 400 °C": {"log10_per_second": {"HSE06": -4.8, "HISS": -6.3, "r²SCAN": -4.3, "r²SCAN+rVV10": -4.0, "RPBE": -3.2}, "spread_in_decades": 3.1, "rate_over_that_with_D_for_every_moving_H": 2.3}, "reverse at 125 °C": {"log10_per_second": {"HSE06": -17.4, "HISS": -20.1, "r²SCAN": -16.6, "r²SCAN+rVV10": -16.3, "RPBE": -14.7}, "spread_in_decades": 5.4, "rate_over_that_with_D_for_every_moving_H": 3.7}, "reverse at 400 °C": {"log10_per_second": {"HSE06": -4.8, "HISS": -6.4, "r²SCAN": -4.3, "r²SCAN+rVV10": -4.1, "RPBE": -3.2}, "spread_in_decades": 3.2, "rate_over_that_with_D_for_every_moving_H": 2.3}}, "electrons_in_HSE06": {"gap of 4H-SiC, eV": 3.13, "start": {"iao_charges": {"H284": 0.2, "H285": -0.02, "H286": 0.03, "C3": -0.98}}, "top": {"iao_charges": {"H284": 0.35, "H285": 0.0, "H286": -0.04, "C3": -1.15}, "localised orbitals over the valence edge of 4H-SiC": [{"eV": 0.2, "spin": "both", "filling": 1.0, "largest_shares": {"C3": 0.38}}]}, "end": {"iao_charges": {"H284": 0.03, "H285": 0.2, "H286": -0.02, "C3": -0.98}}}, "ends_in_HSE06": {"start": [{"atom": "H284", "bonds_angstrom": {"C3": 1.077}}, {"atom": "H285", "bonds_angstrom": {"H286": 0.739}}, {"atom": "H286", "bonds_angstrom": {"H285": 0.739}}, {"atom": "C3", "bonds_angstrom": {"H284": 1.077, "Si17": 1.855, "Si20": 1.878, "Si18": 1.891}, "bond_angles_degrees": [105.1, 106.2, 106.5, 110.3, 112.0, 116.0]}], "end": [{"atom": "H284", "bonds_angstrom": {"H286": 0.739}}, {"atom": "H285", "bonds_angstrom": {"C3": 1.077}}, {"atom": "H286", "bonds_angstrom": {"H284": 0.739}}, {"atom": "C3", "bonds_angstrom": {"H285": 1.077, "Si17": 1.855, "Si20": 1.878, "Si18": 1.891}, "bond_angles_degrees": [105.1, 106.2, 106.5, 110.3, 112.0, 116.0]}]}, "near_atoms_in_HSE06_angstrom": {"start": {"H286": [0.62, 0.8, 0.52], "H285": [0.23, 0.24, 0.23], "O224": [0.8, -0.06, -1.81], "H284": [-0.48, 0.31, 1.72], "O250": [1.45, -1.79, 0.0], "O277": [-1.22, 1.63, -1.27], "Si198": [2.06, -0.72, -1.06], "O252": [-2.3, 0.1, 0.51], "Si197": [0.16, 1.39, -2.08], "O257": [-1.22, -2.2, 0.22], "Si196": [-2.1, 1.66, 0.09], "C3": [-0.46, 0.32, 2.8], "O275": [1.44, 2.44, 1.15], "O283": [3.01, 0.34, -0.29], "Si217": [-2.54, -1.46, 0.84], "O281": [1.16, 2.52, -1.52], "O270": [-1.43, 2.74, 1.13], "Si219": [1.86, 3.19, -0.24], "Si17": [-0.89, -1.42, 3.3], "Si20": [1.29, 0.78, 3.29], "C8": [1.66, 2.57, 2.56], "Si18": [-1.82, 1.51, 3.35], "C35": [1.24, 0.83, 5.15]}, "top, those over 0.1 Å from the start": {"H286": [0.0, 0.0, 0.0], "H285": [0.0, 0.05, 0.74], "H284": [0.38, 1.43, 1.5], "O250": [1.46, -1.89, -0.06], "O252": [-2.41, 0.09, 0.47], "C3": [-0.37, 0.44, 2.7], "O275": [1.18, 2.2, 1.23], "O281": [1.13, 2.43, -1.53], "Si219": [1.67, 3.06, -0.18], "Si17": [-0.84, -1.3, 3.21]}, "end, those over 0.1 Å from the start": {"H286": [0.23, 0.24, 0.23], "H285": [-0.49, 0.31, 1.72], "H284": [0.62, 0.8, 0.52]}}, "other_routes_in_r²SCAN": ["It came to the given one's energies again."], "run_times": ["r²SCAN relaxation in our DFT code (283 atoms): 42 s on 16 vCPUs (AMD EPYC).", "r²SCAN single point with a search for lower states in our DFT code, 4 runs (283 to 285 atoms): 96 to 156 s each on 16 vCPUs (AMD EPYC, Intel Xeon).", "sketches of the reaction's routes from a model of springs: 3 s on 2 vCPUs (AMD EPYC).", "searches for saddles and their ends with a learned potential, and not DFT (285 atoms): 38 s on one shared H100.", "r²SCAN single point in our DFT code, 2 runs (285 atoms): 31 to 75 s each on 16 vCPUs (AMD EPYC, Intel Xeon).", "r²SCAN relaxation of a reaction's end in our DFT code, 4 runs (285 atoms): 117 to 169 s each on 16 vCPUs (Intel Xeon, Intel Xeon 6975P-C).", "search of the reaction's routes with the learned potential PET-MAD (285 atoms): 1,762 s on 16 vCPUs (AMD EPYC).", "r²SCAN elastic band in our DFT code, 2 runs (285 atoms): 942 to 1,592 s each on 16 vCPUs (AMD EPYC).", "HSE06 relaxation in our DFT code (283 atoms): 272 s on 16 vCPUs (AMD EPYC).", "HSE06 single point with a search for lower states in our DFT code (283 atoms): 34 s on one H100.", "HSE06 relaxation of a reaction's end in our DFT code, 2 runs (285 atoms): 319 to 568 s each on 16 vCPUs (Intel Xeon, Intel Xeon 6975P-C).", "HSE06 elastic band in our DFT code (285 atoms): 1,899 s on 32 vCPUs (AMD EPYC).", "HSE06 single point with a search for lower states in our DFT code, 3 runs (285 atoms): 564 to 1,405 s each on 32 vCPUs (AMD EPYC, Intel Xeon).", "HISS single point with a search for lower states in our DFT code, 3 runs (285 atoms): 465 to 2,093 s each on 32 vCPUs (AMD EPYC, Intel Xeon).", "HISS single point with a search for lower states in our DFT code (283 atoms): 56 s on one H200.", "RPBE single point with a search for lower states in our DFT code, 4 runs (283 to 285 atoms): 77 to 116 s each on 16 vCPUs (AMD EPYC).", "r²SCAN+rVV10 single point with a search for lower states in our DFT code, 4 runs (283 to 285 atoms): 106 to 126 s each on 16 vCPUs (AMD EPYC).", "r²SCAN displacements of hydrogen in our DFT code, 3 runs (285 atoms): 549 to 1,009 s each on 16 vCPUs (Intel Xeon)."]}